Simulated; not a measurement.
{"formula": "Al2SiO5", "space_group": "Pnma", "property": "point defect", "of": {"defect": "Al on Si's site"}, "method": {"name": "HSE06 supercell at one k-point, with the atoms held where r²SCAN left them after a search in PBEsol, and corrected for its size", "program": "VASP 6.6.1, with our DFT code for the band gap and the permittivities, and pydefect 0.10.1 for the correction"}, "notes": ["Charges from +1 to −1 were calculated, in a supercell of 64 atoms whose images lie 9.5 Å apart. There, at one mean-value k-point, away from Γ, VASP relaxed eleven defect structures with PBEsol, and then, with r²SCAN, the best at each charge that the defect held. A relaxation stops, often at its first step in the second functional, once it is predicted to gain under 4 meV more in the first or 8 meV in the second, and that gain is counted. One that runs out of steps may have up to 50 meV left. The size correction (after Kumagai and Oba) uses a static permittivity of 6.5 to 7.5 by axis.", "Each charge's spin was chosen at a k-point that splits degenerate levels, and in PBEsol unless another came close there, so a higher one may be the true one. Only the nearest neighbours are listed, so longer bonds may be left out.", "The remaining notes are on the crystal's structure and ground state.", "The gap in r²SCAN is typically 20 to 30% too narrow, by our tests."], "caution": "Some of these results are doubtful; see the notes after them.", "values": {"host_band_gap_eV": 7.07, "stable_charges": [0, -1], "transition_levels": [{"charges": "0/-1", "above_valence_band_eV": 1.5, "below_conduction_band_eV": 5.57}]}, "structure": {"cell": {"a": 7.68, "b": 5.767, "c": 7.499}, "sites": [["Al", "4a", 0, 0, 0], ["Al", "4c", 0.1549, 0.25, 0.3575], ["Si", "4c", 0.3403, 0.25, 0.8464], ["O", "4c", 0.0017, 0.25, 0.5231], ["O", "4c", 0.0665, 0.25, 0.1431], ["O", "4c", 0.4091, 0.25, 0.6399], ["O", "8d", 0.2227, 0.0143, 0.8742]], "relaxed_in": "r²SCAN", "starting_structure": "a measured one from the Crystallography Open Database"}, "ground_state": {"method": "r²SCAN", "program": "our DFT code", "energy_above_hull_meV_per_atom": 0, "magnetic_order": "none"}, "notes_on_the_results": {"notes": ["VASP then ran HSE06 on three of the defect's structures and on the perfect cell, with the atoms held. Those are the states that were stable in r²SCAN or might become so, and the hybrid hasn't tested any other charge. The valence-band top is the perfect cell's highest level, moved by r²SCAN's step from its k-point to the true top, and the gap of 7.1 eV is HSE06's by our DFT code.", "A carrier is widely spread in the hybrid. In so small a cell its exchange with itself and the size correction then make its level too deep, so that isn't settled.", "A charge of +1 isn't counted, since its last carriers are probably the band's own, which only so small a cell holds near the defect.", "As the Fermi level rises through the gap, the defect's charge seems to go from +1 to 0, then −1. (+1/0) isn't settled, and came out 0.02 eV above the valence-band top and 7.05 eV below the conduction-band bottom. (0/−1) lies 1.50 eV above the valence-band top and 5.57 eV below the conduction-band bottom.", "Counting from the valence-band top, the study from r²SCAN's energies, in the same gap, has (0/−1) at 1.63 eV.", "At a charge of −1, it has 4 O at 1.68 to 1.75 Å, where Si had 4 O at 1.58 to 1.65 Å. At a charge of 0, with one unpaired electron and 77% of the atoms' spin on one O, it has 4 O at 1.71 to 1.79 Å, where Si had 4 O at 1.58 to 1.65 Å. At a charge of +1, with two unpaired electrons and 37% of the atoms' spin on one O, it has 4 O at 1.72 to 1.79 Å, where Si had 4 O at 1.58 to 1.65 Å.", "At a charge of +1 a carrier has a wide orbital, which in so small a cell gains up to 0.20 eV too much by exchange with itself, so it may be bound that much less.", "HSE06 often makes so wide a gap too narrow, by a few tenths of an eV or, in the widest, by over 2 eV, so levels may lie further from one edge or both than is given, and one just inside the true gap may be missed.", "Another form of this crystal is 5 meV per atom lower, so this one may be unstable to a distortion that this supercell can't hold."], "on_the_method": {"known_error": "This sort of defect wasn't checked systematically, but donors' levels deeper than 0.1 eV were 0.3 eV from measured ones on average, and anion vacancies' 0.5 eV."}}, "run_times": {"this_property": ["Our DFT code, r²SCAN single point (32 atoms, 36 k-points): 11 s on 4 vCPUs (AMD EPYC).", "Our DFT code, HSE06 single point with band energies (32 atoms, 16 k-points, bands at 2 k-points): 62 s on 16 vCPUs (AMD EPYC).", "Our DFT code, r²SCAN single point with band energies (32 atoms, 54 k-points, bands at 4 k-points): 15 s on 4 vCPUs (AMD EPYC).", "Our DFT code, r²SCAN DFPT Γ-point phonons, permittivity and Born charges with their ground state (32 atoms, 36 k-points, further k-points of its own for the field's response): 47 s on 16 vCPUs (AMD EPYC).", "pydefect, finite-size charge corrections, 13 runs: 1 to 2 s each on 4 vCPUs, summing to 24 s.", "Its runs, timed or not, include those on the perfect crystal, and the semilocal search for the defect's structures."]}}